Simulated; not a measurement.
{"formula": "MnTi4Se8", "space_group": "R-3m", "property": "magnetic ground state among collinear orders", "method": {"name": "r²SCAN", "program": "dft", "known_error": "On metals of V to Ni other than oxides and halides in our tests, it told rightly whether a magnet has a net moment or is an antiferromagnet in 82 of 96, made strong magnets' net moments 14% too large on average, and gave moments to 13 of 22 that have no magnetic order. Its competing phases and elements may have used any of our builds. Put on one zero, their energies agreed within 0.13 meV per atom in nine of ten, but about one magnetic run in fifty ended in another state."}, "notes": ["The moments are spins alone, and a site's is that within a sphere whose radius is about 0.4 of its atom's shortest bond.", "A label such as Ti1 counts that element's sites, in the structure's order.", "Plain r²SCAN's moments in the antiferromagnetic metals that we tested were about right where the measured ones are large, but 1 to 2 μB too high where those are about 2 μB or less. Plain r²SCAN also gives moments, small or large, to many metals that have no magnetic order.", "Without a U, r²SCAN can turn an insulating sulfide or selenide with moments into a metal, as r²SCAN did GaV₄S₈ in our tests, though most such metals had no gap in HSE06 either."], "caution": "Some of these results are doubtful; see the notes after them.", "values": {"magnetic_order": "antiferromagnetic", "kind_of_order_is_decided_in_this_method": false, "net_moment_μB_per_formula_unit": 0.0, "site_moments_μB": {"Mn": [4.32, -4.32], "Ti1": [0.6, -0.6], "Ti2": [0.34, -0.34], "Se1": [0.03, -0.03], "Se2": [0.03, -0.03]}, "list_of_orders": [{"order": "spins opposed in 3/4 of the Mn–Ti1 pairs at 5.24 Å and 1/3 of the Mn–Mn pairs at 7.18 Å (0.4 μB on Ti)", "energy_meV_per_magnetic_atom": -3.6}, {"order": "the ground state's order (spins opposed in half of the Mn–Ti1 pairs at 5.24 Å and none of the Mn–Mn pairs at 7.18 Å)", "energy_meV_per_magnetic_atom": -3.1}, {"order": "spins opposed in all of the Mn–Ti1 pairs at 5.24 Å and none of the Mn–Mn pairs at 7.18 Å", "energy_meV_per_magnetic_atom": -0.7}, {"order": "parallel spins", "energy_meV_per_magnetic_atom": 0}]}, "structure": {"cell": {"a": 7.198, "c": 19.149}, "sites": [["Mn", "3a", 0, 0, 0], ["Ti", "3b", 0, 0, 0.5], ["Ti", "9d", 0.5, 0, 0.5], ["Se", "6c", 0, 0, 0.2447], ["Se", "18h", 0.1661, 0.8339, 0.5802]], "relaxed_in": "r²SCAN", "starting_structure": "a calculated one from the Alexandria database"}, "ground_state": {"method": "r²SCAN", "program": "dft", "energy_above_hull_meV_per_atom": 33}, "notes_on_the_results": {"notes": ["By their coarse meshes of k-points, the list's energies can be several meV off.", "The crystal lies 33 meV per atom above another structure of this formula, one built by analogy with a form of FeTi₄Se₈, in space group C2/m.", "The magnetic order is undecided, since the lowest states are too close to rank with confidence. One of them has a net moment of 3.1 μB per formula unit, and the values are for another. Spins are opposed in half of the Mn–Ti1 pairs at 5.24 Å and in none of the Mn–Mn pairs at 7.20 Å. The spins form (001) layers 3.2 Å apart, two up and two down. The pairs that Se bridges at over 140° are Mn–Se–Ti at 5.24 Å (178°), half opposed.", "This is the lowest state found from ten collinear starts. The list's distances and energies, per magnetic atom, are from rougher runs with fewer k-points, on the structure relaxed from parallel spins. With the two compared states relaxed and with the full k-points, this state lies 4.5 meV per magnetic atom below parallel spins. The order that is lowest in the list has no final run to set against this one, so the pattern of the opposed spins is in doubt. The list leaves out further states, from +0.3 up. The atoms that count as magnetic here are all of the Mn and 1/4 of the Ti.", "In its magnetic order, a distortion shifts atoms by up to 0.09 Å, which is averaged out in the structure that is given. Before that averaging, Mn has 6 Se (3 at 2.62 and 3 at 2.70 Å)."]}}